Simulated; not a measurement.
{"formula": "Ba2CaUO6", "space_group": "P2_1/c", "property": "Seebeck coefficient against doping and temperature", "of": {"carriers": "electrons"}, "method": {"name": "Boltzmann equation at a constant relaxation time, on r²SCAN's bands with spin–orbit coupling", "program": "The DFT code and BoltzTraP2 26.3.1", "known_error": "In our only tests with gaps over 1 eV in r²SCAN, on three oxides and TiCoSb, whose gaps reach 2.2 eV, it fell short of all 14 measured coefficients, typically by a third. Our checks add no k-points between the lines that a note describes, so a value can occasionally be off by several times what they show, above all where many bands cross near an edge, as in a supercell."}, "notes": ["Each mass is that of one parabolic band with as many electrons and the same conductivity or Seebeck coefficient.", "The values without an axis are for grains of all orientations side by side. In so low a symmetry the axes are the conductivity's principal ones, which are found anew at each doping and temperature.", "While one sign of carrier conducts, the coefficient depends on how the relaxation time changes with energy, and not on its length. The second set of values has scattering in proportion to the density of states, which in doped crystals missed measurements by more, nearly always falling short, and sometimes had the wrong sign.", "Doping only moves the Fermi level in the static crystal's bands, which is crude at 10²¹ per cm³. Phonon drag and polarons are left out, and whether the crystal can be so doped or so heated isn't calculated.", "The remaining notes are on the crystal's structure and ground state.", "Where empty 5f levels set the gap, that in r²SCAN can be far narrower than a hybrid functional's, and we haven't tested it against measurement.", "With spin–orbit coupling a gap in r²SCAN is usually too narrow, so it needn't be nearer the real one than the gap without."], "caution": "Some of these results are doubtful; see the notes after them.", "values": {"net_doping_per_cm3": [1e+18, 1e+19, 1e+20, 1e+21], "seebeck_coefficient_microvolt_per_K": {"300 K": [-816, -618, -419, -214], "600 K": [-815, -616, -417, -212], "900 K": [-799, -615, -416, -211]}, "seebeck_coefficient_with_scattering_by_density_of_states_microvolt_per_K": {"300 K": [-821, -623, -424, -220], "600 K": [-819, -620, -422, -217], "900 K": [-745, -618, -420, -215]}, "seebeck_coefficient_by_axis_microvolt_per_K": {"best conducting": {"300 K": [-813, -614, -416, -211], "600 K": [-813, -615, -416, -211], "900 K": [-801, -614, -415, -210]}, "second": {"300 K": [-818, -620, -421, -216], "600 K": [-816, -617, -418, -213], "900 K": [-797, -616, -417, -212]}, "third": {"300 K": [-818, -620, -420, -216], "600 K": [-816, -617, -418, -213], "900 K": [-799, -616, -417, -212]}}, "conductivity_over_relaxation_time_1e18_per_ohm_m_s": {"300 K": [4.5e-05, 0.00045, 0.0045, 0.042], "600 K": [2.4e-05, 0.00024, 0.0023, 0.022], "900 K": [1.6e-05, 0.00016, 0.0016, 0.015]}, "conductivity_over_relaxation_time_by_axis_1e18_per_ohm_m_s": {"best conducting": {"300 K": [5.6e-05, 0.00056, 0.0056, 0.052], "600 K": [2.9e-05, 0.00029, 0.0029, 0.027], "900 K": [2e-05, 0.0002, 0.0019, 0.018]}, "second": {"300 K": [4.1e-05, 0.00041, 0.004, 0.038], "600 K": [2.2e-05, 0.00022, 0.0021, 0.02], "900 K": [1.5e-05, 0.00015, 0.0015, 0.014]}, "third": {"300 K": [3.8e-05, 0.00038, 0.0038, 0.036], "600 K": [2e-05, 0.0002, 0.002, 0.019], "900 K": [1.4e-05, 0.00014, 0.0014, 0.013]}}, "fermi_level_above_the_conduction_band_bottom_eV": {"300 K": [-0.23, -0.17, -0.11, -0.05], "600 K": [-0.47, -0.35, -0.23, -0.11], "900 K": [-0.71, -0.54, -0.36, -0.17]}, "conductivity_mass_in_electron_masses": {"300 K": [620, 620, 630, 670], "600 K": [1200, 1200, 1200, 1300], "900 K": [1800, 1800, 1800, 1900]}, "seebeck_mass_in_electron_masses": {"300 K": [12, 12, 12, 11], "600 K": [6.0, 6.0, 5.9, 5.3], "900 K": [4.0, 4.0, 3.9, 3.5]}, "highest_power_factor_over_relaxation_time_1e10_W_per_m_K2_s": {"300 K": 0.19, "600 K": 0.098, "900 K": 0.066}, "doping_at_that_power_factor_per_cm3": {"300 K": 1e+21, "600 K": 1e+21, "900 K": 1e+21}, "seebeck_coefficient_at_that_power_factor_microvolt_per_K": {"300 K": -214, "600 K": -212, "900 K": -211}, "gap_of_these_bands_eV": 2.15}, "structure": {"cell": {"a": 6.17, "b": 6.131, "c": 10.623, "beta": 125.37}, "sites": [["Ba", "4e", 0.2552, 0.0179, 0.7496], ["Ca", "2a", 0, 0, 0], ["U", "2d", 0.5, 0, 0.5], ["O", "4e", 0.1937, 0.012, 0.2649], ["O", "4e", 0.2792, 0.7141, 0.0367], ["O", "4e", 0.3271, 0.2402, 0.0396]], "relaxed_in": "r²SCAN", "starting_structure": "a calculated one from the Materials Project"}, "ground_state": {"method": "r²SCAN", "program": "dft", "energy_above_hull_meV_per_atom": 0, "magnetic_order": "none"}, "notes_on_the_results": {"notes": ["Those differ slightly, which adds to the error of any difference between the runs, and can by itself fail a check.", "The undoped crystal's own electrons and holes change the coefficient by 10 μV/K or more up to 10¹⁸ per cm³ at 900 K, and the second set's often at heavier doping and lower temperature too. Those values hang on the gap, and on giving electrons and holes the same relaxation time. r²SCAN usually makes a gap too narrow. HSE06 gives these bands a gap of 3.81 eV.", "The electrons are so heavy that they may hop rather than move in bands, which the calculation assumes.", "The bands have a gap of 2.15 eV, against a gap of 2.45 eV without spin–orbit coupling. r²SCAN puts empty f bands too low and filled ones too high, so these results would be unreliable if the narrow f bands of U lay near a band edge, which this calculation doesn't tell.", "Within 0.3 eV of their bottom, the conduction bands have minima at the zone-boundary point k = (0.5, 0, 0) (one valley) and at the zone-boundary point k = (0, 0.5, 0.5) (one valley, 0.01 eV higher). Here k is in the reciprocal axes of the conventional cell. Valleys with a barrier of under 15 meV between them count as one. Where two bands cross, the interpolation can make the crossing look like a valley.", "The electrons are so heavy that their band is probably the f band of U, so these values are unreliable.", "The sums count the calculated bands' states within 1.2 eV of the band edges, with BoltzTraP2's limit on the Fermi function's argument (fd._FD_XMAX) set to 60. For the second set, our script finds the mean squared velocity at each energy in bins of 0.005 meV, on up to eight randomly shifted k-meshes.", "BoltzTraP2 interpolated the bands from 456 k-points that symmetry leaves distinct, and misses further points near the edges by about 1 meV. The crystal's lattice planes lie up to 8.7 Å apart, so each k-point near a band edge was put on a line of 12 across the zone, at right angles to those planes. As a check, the sums were repeated with lines of half as many, and with a Fourier series that is smoother from one line to the next, each time with other random shifts. That changes the given tables of Seebeck coefficients and conductivities by 3% or less, with a coefficient's size taken as at least 86 μV/K and at most 500.", "The highest power factor is sought among the dopings of 10¹⁷ to 10²¹ per cm³ that give the coefficient the carriers' own sign, and leave the Fermi level within 0.5 eV of the gap. At 300, 600 and 900 K it is still rising at one of those limits."]}, "run_times": {"this_property": ["r²SCAN+SOC single point with band energies, 2 runs (20 atoms, 36 k-points): 38 s (bands at 40 k-points) and 61 s (bands at 114 k-points) on 16 vCPUs.", "r²SCAN+SOC single point with band energies, 2 runs (20 atoms, 36 k-points, bands at 172 k-points): 9.4 to 13 min each on 16 vCPUs (Intel Xeon).", "BoltzTraP2, band interpolation and Boltzmann transport, 3 runs (20 atoms, 18 bands): from 13 s (230 irreducible k-points) to 15 s (456 irreducible k-points) on 4 vCPUs (AMD EPYC), summing to 43 s.", "BoltzTraP2, band interpolation and search for valleys (20 atoms, 18 bands, 118 irreducible k-points): 3 s on 4 vCPUs (AMD EPYC).", "Together these used 6.4 vCPU-hours."]}}